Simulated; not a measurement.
{"material": "amorphous Ge₃₇Te₃₄Se₂₉", "family": "selector and phase-change alloys", "design": {"base": "Se", "second": "Ge", "second_percent": 37, "third": "Te", "third_percent": 34, "fourth": null, "fourth_percent": 0}, "nominal_atomic_percent": {"Ge": 37.0, "Se": 29.0, "Te": 34.0}, "method": "One cell of this glass, which learned potentials quenched from the melt and DFT then relaxed. One cell's values scatter about the glass's. The melts were cooled under a load, which was chosen to bring six trial glasses near their measured densities. So fast a quench leaves more disorder than a real glass has, and the composition may really crystallise or unmix. VASP then calculated the cells in r²SCAN+rVV10 at one k-point, without spin. A cell counts as relaxed if no force is over 0.15 eV/Å. A learned potential proposes how the ions follow a strain or a field, and directions in which it slides are pinned. That can leave one cell's modulus a fifth too high. The moduli are Voigt's averages, an upper bound. Neighbours are counted within 0.4 Å of the sum of their covalent radii but not across four-membered rings, and their means are over the atoms. The mean bond length averages each kind of bond's median. The formation energy is from the elements' crystals and molecules, whose runs had their own cutoff and k-meshes, with no correction. The electrons' responses are plain r²SCAN's. The spectrum is of independent electrons on a finer mesh, with the empty bands raised by HSE06's shift. Tauc's line is fitted where α is 100,000 to 400,000 per cm. The index is at 1550 nm, from that spectrum alone. The index leaves out the defects' absorption, below the Tauc gap or under 0.25 eV in r²SCAN. A nearly gapless cell's index can be a fifth from the others'.", "check_against_measurements": {"summary": "Against measurements on chalcogenide films and glasses, this method's mean error, and its root-mean-square error in a change, were: density 3% low and 4% (32 cases, and 1 with no value); Young's modulus 14% low and 20% (32 cases); index 7% high and 11% (18 cases); dielectric constant κ 4% high and 24% (8 cases, and 2 with no value); Tauc gap 22% low and 29% (27 cases). Over amorphous materials of all sorts, they were 1% high and 2% for 50 bond lengths, and 1% high and 13% for 53 coordination numbers. Between like materials the Tauc gap did no better than predicting no change. There were too few cases to judge dielectric constant κ. No formation energy or thermal conductivity was compared.", "properties": {"density": {"bar": "met", "least_change_taken_as_resolved": "10%"}, "Young's modulus": {"bar": "missed, with an error in a change of 20%, against a bar of 13% and 44% for predicting no change", "least_change_taken_as_resolved": "22%"}, "refractive index": {"bar": "missed, with an error in a change of 11%, against a bar of 3.5% and 22% for predicting no change", "least_change_taken_as_resolved": "13%"}, "mean bond length": {"bar": "missed, with an error in a change of 2.7% among films, against a bar of 2% and 22% for predicting no change", "least_change_taken_as_resolved": "4%"}, "mean coordination number": {"bar": "missed, with an error in a change of 13% (15% among films), against a bar of 10% and 69% for predicting no change", "least_change_taken_as_resolved": "17%"}}, "failed": {"Tauc gap, between like materials": "an error in a change of 29%, against a bar of 9% and 24% for predicting no change"}}, "atoms_in_the_cell": {"Ge": 37, "Se": 29, "Te": 34}, "density_g_per_cm3": 4.915, "youngs_modulus_gpa": 21.33, "mean_coordination": 2.78, "mean_bond_length_angstrom": 2.556, "formation_energy_ev_per_atom": -0.055, "static_dielectric_constant": 17.218, "refractive_index": 3.551, "tauc_gap_ev": 0.899, "bulk_modulus_gpa": 14.712, "shear_modulus_gpa": 8.475, "electronic_dielectric_constant": 10.46, "hse06_gap_between_levels_at_gamma_ev": 0.911, "failures": [], "structure_from_the_learned_potential": {"cubic_cell_side_angstrom": 14.51, "positions_angstrom": {"Ge": [[14.159, 5.228, 4.421], [6.039, 1.548, 4.876], [0.659, 6.645, 1.191], [7.977, 1.525, 1.303], [7.033, 8.791, 4.537], [10.76, 9.068, 8.196], [1.332, 10.509, 5.077], [4.44, 2.069, 11.998], [1.975, 14.216, 12.745], [0.777, 11.919, 8.415], [11.148, 3.382, 4.013], [2.997, 6.964, 9.02], [2.706, 6.672, 12.622], [14.259, 14.218, 5.22], [2.104, 10.914, 14.021], [9.842, 11.435, 6.404], [9.397, 14.405, 4.369], [1.908, 3.389, 14.349], [3.084, 14.147, 7.027], [8.458, 0.553, 12.242], [3.926, 7.699, 5.908], [5.148, 12.743, 13.853], [11.881, 7.825, 11.38], [6.944, 1.341, 9.049], [12.145, 4.138, 7.222], [9.104, 12.901, 13.346], [7.543, 12.797, 4.155], [8.494, 8.657, 11.033], [4.902, 4.246, 10.96], [10.635, 3.291, 10.507], [14.471, 12.945, 11.947], [5.72, 4.891, 7.432], [1.405, 14.276, 1.093], [0.51, 2.013, 4.163], [12.83, 7.538, 0.372], [10.823, 5.552, 11.932], [6.205, 5.29, 4.197]], "Se": [[7.513, 11.89, 6.354], [2.586, 1.194, 10.879], [4.988, 5.996, 12.567], [12.217, 5.922, 5.616], [3.961, 5.532, 4.966], [8.815, 7.863, 8.832], [7.706, 5.42, 5.98], [13.456, 3.535, 2.814], [5.562, 14.003, 3.713], [2.211, 4.838, 1.697], [12.255, 13.849, 11.576], [14.272, 11.157, 10.383], [4.557, 9.404, 4.451], [4.106, 2.319, 14.31], [2.192, 8.181, 10.857], [1.056, 14.307, 8.311], [0.522, 7.273, 3.575], [10.157, 4.496, 8.424], [6.103, 0.397, 11.382], [7.752, 13.645, 0.722], [1.183, 4.858, 12.594], [13.789, 8.098, 12.698], [12.705, 8.103, 9.13], [11.973, 2.104, 6.0], [14.325, 11.626, 13.987], [10.427, 11.38, 8.7], [11.118, 13.127, 5.319], [1.106, 3.841, 5.651], [5.912, 3.189, 3.122]], "Te": [[13.135, 2.345, 10.391], [3.253, 11.785, 11.876], [8.419, 1.731, 5.95], [10.618, 9.084, 5.591], [6.785, 7.017, 2.381], [6.263, 9.94, 11.046], [6.29, 10.256, 13.785], [11.459, 14.076, 13.996], [14.236, 10.671, 2.847], [2.933, 4.394, 9.271], [9.677, 8.313, 0.196], [10.309, 10.304, 2.218], [13.7, 13.395, 2.629], [2.242, 13.101, 4.762], [11.837, 5.042, 14.366], [10.546, 1.081, 2.372], [13.724, 11.08, 6.582], [2.639, 1.574, 2.722], [8.596, 2.784, 13.514], [1.526, 7.709, 7.002], [9.483, 0.751, 9.799], [4.137, 2.023, 6.637], [7.531, 10.682, 2.551], [10.488, 10.04, 11.957], [14.427, 1.723, 14.226], [7.185, 4.065, 9.725], [2.673, 8.301, 0.24], [3.496, 11.916, 1.466], [5.406, 7.635, 8.16], [3.075, 10.655, 8.043], [14.015, 4.519, 8.956], [9.518, 5.868, 1.604], [4.731, 12.804, 8.469], [8.41, 6.474, 12.517]]}}, "structure_relaxed_by_dft": {"cubic_cell_side_angstrom": 14.655, "positions_angstrom": {"Ge": [[14.379, 5.123, 4.31], [6.159, 1.597, 4.886], [0.744, 6.402, 1.114], [8.206, 1.545, 1.672], [6.984, 9.049, 4.61], [10.722, 9.032, 8.382], [1.671, 10.708, 5.514], [4.432, 2.148, 12.015], [1.831, 0.054, 13.006], [0.662, 12.267, 8.509], [11.263, 3.262, 3.951], [3.058, 7.077, 9.027], [2.687, 6.76, 12.657], [14.352, 14.094, 5.22], [1.925, 10.861, 14.058], [9.84, 11.426, 6.492], [9.528, 14.416, 4.388], [2.099, 3.397, 14.482], [3.102, 14.439, 7.049], [8.456, 0.844, 12.604], [3.941, 7.758, 5.865], [5.017, 12.683, 14.254], [11.973, 7.877, 11.482], [7.165, 1.616, 9.228], [12.37, 4.095, 7.11], [9.251, 13.261, 13.537], [7.593, 12.907, 4.112], [8.487, 8.835, 11.336], [4.922, 4.367, 11.101], [10.868, 3.853, 10.469], [14.57, 13.185, 12.202], [5.768, 4.971, 7.511], [1.357, 14.101, 1.039], [0.436, 1.841, 4.031], [12.978, 7.336, 0.369], [10.679, 5.78, 12.176], [6.328, 5.32, 4.217]], "Se": [[7.54, 11.996, 6.348], [2.547, 1.34, 10.908], [4.999, 6.187, 12.609], [12.529, 5.923, 5.581], [4.068, 5.595, 4.93], [8.896, 7.76, 9.256], [7.785, 5.269, 6.06], [13.578, 3.494, 2.693], [5.613, 14.207, 3.778], [2.49, 4.82, 1.676], [12.339, 13.862, 11.656], [14.501, 11.445, 10.52], [4.464, 9.465, 4.37], [4.241, 2.263, 14.355], [2.147, 8.251, 10.854], [1.024, 14.633, 8.258], [0.533, 7.187, 3.464], [10.434, 4.779, 8.304], [6.17, 0.576, 11.42], [7.913, 13.888, 0.815], [1.28, 4.845, 12.732], [13.877, 7.965, 12.829], [12.754, 8.143, 9.245], [12.128, 2.03, 5.976], [14.301, 11.549, 13.993], [10.381, 11.363, 8.811], [11.183, 13.076, 5.422], [1.237, 3.72, 5.434], [5.795, 3.238, 3.146]], "Te": [[13.217, 2.725, 10.566], [3.313, 11.886, 12.152], [8.608, 1.754, 5.822], [10.615, 9.031, 5.778], [7.019, 7.13, 2.501], [6.222, 10.078, 11.322], [6.489, 10.365, 14.097], [11.514, 0.055, 13.931], [13.91, 10.363, 2.818], [3.017, 4.516, 9.35], [10.159, 8.457, 0.436], [11.092, 10.315, 2.435], [13.815, 13.177, 2.637], [2.321, 13.267, 4.839], [11.863, 4.911, 14.386], [10.912, 0.911, 2.481], [13.889, 11.269, 6.642], [2.571, 1.333, 2.561], [8.295, 2.974, 14.053], [1.546, 7.661, 6.974], [9.737, 1.421, 10.283], [4.343, 2.103, 6.773], [7.57, 10.816, 2.589], [10.656, 10.095, 12.092], [0.001, 1.856, 14.212], [7.212, 4.325, 9.878], [2.618, 8.328, 0.143], [3.12, 11.765, 1.534], [5.465, 7.771, 8.072], [2.91, 10.862, 8.08], [14.342, 4.368, 8.73], [9.738, 5.927, 1.694], [4.692, 12.915, 8.386], [8.369, 6.735, 12.932]]}}, "run_times": ["melt and quench on a learned NEP in LAMMPS, and an anneal on PET-MAD-S 1.6, 6 runs (100 atoms): 990 to 1,355 s each on 4 vCPUs (AMD EPYC).", "r²SCAN+rVV10 relaxation in VASP, 6 runs (100 atoms): 687 to 1,563 s each on 16 vCPUs (AMD EPYC).", "r²SCAN response to a field in VASP, 4 runs (100 atoms): 2,495 to 4,052 s each on 16 vCPUs (AMD EPYC).", "r²SCAN+rVV10 force constants in VASP, 4 runs (100 atoms): 489 to 977 s each on 16 vCPUs (AMD EPYC).", "r²SCAN+rVV10 elastic constants in VASP, 6 runs (100 atoms): 946 to 1,391 s each on 16 vCPUs (AMD EPYC).", "HSE06 levels in VASP, 4 runs (100 atoms): 191 to 345 s each on 16 vCPUs (AMD EPYC, Intel Xeon).", "r²SCAN optical spectrum in VASP, 4 runs (100 atoms): 418 to 891 s each on 16 vCPUs (AMD EPYC)."]}